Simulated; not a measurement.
{"step": "TaCl4* → TaCl3* + Cl*", "face": "TaSi₂(10-12)", "about": "Part of a network of reactions for the thermal atomic layer deposition of TaSi2 on itself. The slab was cut from the crystal at rev-vdW-DF2's lattice (a = 4.800, c = 6.586 Å), and is 7.6 Å thick, with its lowest 52% of atoms held and Si outermost. In rev-vdW-DF2 it had the lowest surface energy of 24 endings of 6 low-index faces that aren't polar, each in its smallest cell, at chemical potentials midway between those of the film's equilibria with its two neighbouring solids. In rev-vdW-DF2's tests of this slab with Cl, CO and an adatom, a finer k-mesh than the energies' moved an energy of adsorption by up to 0.009 eV (0.6%), a wider cell (where the site was the same) by 0.01 eV (0.7%), and more held layers by 0.06 eV (3.8%), where the percentages are of those energies' mean size.", "method": "Plane-wave PAW DFT in our DFT code. rev-vdW-DF2 made the structures and vibrations, from starts that learned potentials proposed, and r²SCAN+rVV10, optB88-vdW and RPBE are single points on those structures. optB88-vdW is close kin to rev-vdW-DF2, so their agreement shows little, and RPBE has no dispersion, so it binds large fragments too weakly. A star marks what is adsorbed. Each fragment is alone in its cell on a clean face, where a film that grows is crowded and rough. Energies are electronic, with no zero-point energy unless they say so. The slab is Ta27Si60, with its lowest 45 atoms held, in a cell of 1.53 nm² by 25 Å, with a dipole correction. Its k-mesh is 2×2 shifted for structures and 3×3 shifted for energies, which are extrapolated from a Gaussian smearing of 0.2 eV. Each energy had a search for lower electronic states. rev-vdW-DF2's also tested for a magnet, and the other methods have spin only where it found one. Wavenumbers are with the slab held still, so by the reduced mass the stretch of a bond to one of its atoms is too low, by up to about half where that atom is much the lighter. Reactants and products are each at their lowest found, and apart, from runs that aren't among those timed here. Atoms count as bonded within 1.22 times the sum of their covalent radii plus 0.1 Å, and hollows of different stacking aren't told apart.", "search": "The learned potential PET-MAD began 18 scans and 40 guesses with the bonds half made, and refined the lowest, which it also tried at 24 other places. Another learned potential climbed from 32 copies of the lowest tops. DFT tried 4 of the lowest paths, and a lower one may exist. Moves between sites and conformers are taken to be faster than the step. One calculator jumped between all these structures, which is the likely cause of any warning on its trajectory's energy.", "known_errors": ["Against 15 barriers of small molecules on Ru, Rh, Ir and NiAl, derived from measurements (three are those of functionals that match molecular beams, one of them RPBE), the mean absolute error was 0.41 eV (46% of the mean size) in rev-vdW-DF2, 0.50 (55%) in r²SCAN+rVV10, 0.35 (39%) in optB88-vdW and 0.16 (18%) in RPBE. On average rev-vdW-DF2 put the 7 from the gas 0.56 eV (77%) too low, the 5 splittings on the surface 0.29 eV (31%) too low and the 3 recombinations 0.28 eV (22%) too high. In rev-vdW-DF2, 29 differences between them of over 0.2 eV (0.87 on average) were 58% off, and 86% had the right sign. So rev-vdW-DF2 missed our pass mark (0.2 eV and 25%, with differences under 50% off and 85% right in sign). RPBE met it. Trends between faces are barely tested. No measured case had a halogen, a precursor or a large ligand, or was on Mo or a silicide.", "In all 26 whole reactions that were checked against tabulated enthalpies (of metal halides, carbonyls and RuO₄), all four methods put the way from the gaseous precursor to the film too far uphill, by a mean 1.6 to 1.9 eV a molecule (47% to 57% of the mean size). Their spread doesn't show this error, and how it's shared among the steps is unknown.", "A random 162 steps were searched again on PET-MAD alone, about three times as hard and from another seed. In rev-vdW-DF2 its top was over 0.1 eV lower (about 14% of a typical barrier) in 24, and that much higher in 11. Only 10 of the lower ones were converged saddles that lead to the products, and those were at most 0.5 eV lower.", "As a test of the program alone, VASP made r²SCAN+rVV10 single points on the same structures for 1099 steps of smaller fragments without spin. Its barriers differed from our DFT code's by a mean 0.004 eV (0.6% of their mean size), and by at most 0.03."], "outcome": "The top is a saddle that was converged on DFT's forces, with a negative curvature along its mode. DFT relaxations from its two sides gave the structures before and after it. Those could stop at 0.05 eV/Å, so either may be a shelf and no true minimum.", "top_above_the_reactants_eV": {"rev-vdW-DF2": 0.01, "r²SCAN+rVV10": 0.01, "optB88-vdW": -0.01, "RPBE": -0.03, "range": "0.04 eV, of values near zero (0.02 eV without RPBE)"}, "reaction_energy_eV": {"rev-vdW-DF2": -0.72, "r²SCAN+rVV10": -0.99, "optB88-vdW": -0.76, "RPBE": -0.76, "range": "0.27 eV, 33% of their mean size (0.27 eV without RPBE)", "signs": "agree"}, "rates": {"about": "By transition-state theory, at kT/h over the highest in free energy of the top and the two sides, with no tunnelling, diffusion or count of equivalent paths. Where two fragments meet, a constant is per site, and is to be multiplied by both coverages. The adsorbate's atoms vibrate harmonically on a rigid slab, with imaginary modes and those under 50 cm⁻¹ raised to that, which understates the entropy of what is loosely bound.", "°C": [200, 300, 400], "forward": {"rev-vdW-DF2_zero_point_change_to_the_top_eV": 0.0, "rev-vdW-DF2_prefactor_over_the_top_at_300_°C_per_s": "2.2e+12", "log10_rate_constant_per_s": {"rev-vdW-DF2": [12.3, 12.3, 12.3], "r²SCAN+rVV10": [12.3, 12.3, 12.3], "optB88-vdW": [12.5, 12.5, 12.5], "RPBE": [12.7, 12.7, 12.6], "range": [0.4, 0.4, 0.3], "range_without_RPBE": [0.2, 0.2, 0.2]}}, "backward": {"rev-vdW-DF2_zero_point_change_to_the_top_eV": -0.02, "rev-vdW-DF2_prefactor_over_the_top_at_300_°C_per_s": "2.5e+12", "log10_rate_constant_per_s": {"rev-vdW-DF2": [4.9, 6.2, 7.1], "r²SCAN+rVV10": [1.9, 3.8, 5.1], "optB88-vdW": [4.6, 6.0, 6.9], "RPBE": [4.8, 6.2, 7.1], "range": [3.0, 2.4, 2.0], "range_without_RPBE": [3.0, 2.4, 2.0]}}}, "in_rev-vdW-DF2": {"apart": {"TaCl4*": "Ta to 5 Si and 2 Ta; Cl to 1 Si (×2); Cl to 1 Ta (×2)", "TaCl3*": "Ta to 4 Si and 2 Ta; Cl to 1 Ta (×2)", "Cl*": "Cl to 1 Si and 1 Ta"}, "along_the_path": {"before": {"eV_against_the_top_on_the_structures_mesh": -0.01, "parting_Ta1–Cl4_Å": 2.81, "bonded": "Ta to 5 Si and 2 Ta; Cl to 1 Ta (×2); Cl to 1 Si (×2)"}, "top": {"eV_against_the_top_on_the_structures_mesh": 0.0, "parting_Ta1–Cl4_Å": 3.14, "bonded": "Ta to 5 Si and 2 Ta; Cl to 1 Ta (×2); Cl to 1 Si (×2)"}, "after": {"eV_against_the_top_on_the_structures_mesh": -0.21, "parting_Ta1–Cl4_Å": 3.84, "bonded": "Ta to 5 Si and 2 Ta; Cl to 1 Ta (×2); Cl to 1 Si"}}, "at_the_top": {"bonds_to_the_slab_Å": {"Ta1–Si(s)": [2.51, 2.53, 2.8, 2.81, 3.02], "Ta1–Ta(s)": [3.01, 3.11], "Cl2–Ta(s)": [2.62], "Cl3–Ta(s)": [2.65], "Cl4–Si(s)": [2.17], "Cl5–Si(s)": [2.35]}, "own_bonds_Å": {"Ta1–Cl2": 2.6, "Ta1–Cl3": 2.54, "Ta1–Cl5": 2.64}, "bader_charge_e": -1.26, "bader_charges_e": {"Ta1": 1.28, "Cl2": -0.6, "Cl3": -0.6, "Cl4": -0.7, "Cl5": -0.63}, "work_function_eV": {"clean": 4.94, "with_it": 5.17}, "d_band_centre_of_the_bonded_atoms_when_clean_eV": 0.62, "largest_move_of_a_slab_atom_Å": 0.34, "wavenumbers_cm-1": "23i 71 93 99 106 114 128 141 144 161 189 224 237 250 278", "structure_Å": "Ta1 0.00 0.00 0.90; Cl2 -2.31 -0.58 1.95; Cl3 0.33 2.30 1.93; Cl4 2.85 0.20 2.20; Cl5 0.29 -2.33 2.11; Si(s) -0.12 -0.06 -1.61; Ta(s) 0.71 2.46 -0.69; Ta(s) -2.50 -1.04 -0.63; Si(s) 1.71 -1.54 -0.68; Si(s) 2.60 0.71 0.11; Si(s) -0.69 -2.81 0.03; Si(s) -1.82 1.46 -0.05"}}, "notes": ["In RPBE the top lies below the reactants or the products, so the barrier is only the rise to the higher of those."], "doubts": ["Some of these results are doubtful; see the notes after them."], "notes_on_the_results": {"doubts": ["TaCl3* moves distant atoms of the slab by up to 0.94 Å, so its energy may include a change of the face itself."]}, "run_times": ["a search for a fragment's poses with the learned potential PET-MAD (92 atoms): 938 s on 16 vCPUs (AMD EPYC).", "a search for a step's saddles with the learned potential PET-MAD (92 atoms): 774 s on 16 vCPUs (AMD EPYC).", "rev-vdW-DF2 search for a saddle and its ends in our DFT code, with the learned potential PET-MAD choosing the steps, 2 runs (92 atoms): 584 to 1,359 s each on 16 vCPUs (AMD EPYC).", "rev-vdW-DF2 relaxation of a slab in our DFT code (87 atoms): 36 s on 16 vCPUs (AMD EPYC).", "rev-vdW-DF2 single point on a slab in our DFT code, with a search for lower electronic states, 3 runs (87 to 92 atoms): 24 to 418 s each on 16 vCPUs (AMD EPYC).", "r²SCAN+rVV10 single point on a slab in our DFT code, with a search for lower electronic states, 2 runs (87 to 92 atoms): 135 to 305 s each on 16 vCPUs (AMD EPYC).", "optB88-vdW single point on a slab in our DFT code, with a search for lower electronic states, 2 runs (87 to 92 atoms): 43 to 108 s each on 16 vCPUs (AMD EPYC).", "RPBE single point on a slab in our DFT code, with a search for lower electronic states, 2 runs (87 to 92 atoms): 48 to 95 s each on 16 vCPUs (AMD EPYC).", "searches for saddles and their ends with a learned potential, and not DFT (92 atoms): 23 s on one shared H100.", "rev-vdW-DF2 force constants of an adsorbate by finite differences in our DFT code (92 atoms): 763 s on 16 vCPUs (AMD EPYC)."]}